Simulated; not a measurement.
{"formula": "BaAu2SnSe4", "space_group": "Ama2", "property": "Bader charges", "method": {"name": "r²SCAN+rVV10, with Bader's analysis of the density", "program": "our DFT code", "known_error": "In our tests on over 100 crystals, our DFT code's and VASP's mean charges of an element differed by 0.01 e in the median, and by about 0.3 e at most, in perchlorates, where our DFT code's match a calculation with all the electrons."}, "notes": ["Sites are numbered by element in the order of the structure's list, and are given only where an element's atoms differ by 0.05 e or more.", "A Bader charge is not an oxidation state: in a salt it's usually smaller, and in an alloy it also counts how the atoms share the space.", "Our own script averages the atoms' charges, and gives any maximum of the density on a bond between two like atoms of a non-metal or metalloid to those atoms.", "The values leave out spin–orbit coupling."], "caution": "The crystal's structure or ground state is in some doubt; see the notes after the results.", "values": {"mean_charges_e": {"Ba": 1.52, "Au": -0.01, "Sn": 1.25, "Se": -0.69}, "charges_of_unlike_sites_e": {"Se1": -0.59, "Se2": -0.84, "Se3": -0.66}, "mean_basin_volumes_Å3": {"Ba": 28.5, "Au": 26.7, "Sn": 20.6, "Se": 31.1}}, "structure": {"cell": {"a": 12.187, "b": 11.06, "c": 6.731}, "sites": [["Ba", "4a", 0, 0, 0], ["Au", "8c", 0.1359, 0.1815, 0.5183], ["Sn", "4b", 0.25, 0.3684, 0.9546], ["Se", "4b", 0.25, 0.0722, 0.259], ["Se", "4b", 0.25, 0.4222, 0.3136], ["Se", "8c", 0.0696, 0.275, 0.8288]], "relaxed_in": "r²SCAN+rVV10", "starting_structure": "a calculated one from the Open Quantum Materials Database"}, "ground_state": {"method": "r²SCAN+rVV10", "program": "our DFT code", "energy_above_hull_meV_per_atom": 96, "magnetic_order": "none"}, "notes_on_the_results": {"notes": ["The remaining notes are on the crystal's structure and ground state.", "The crystal lies 96 meV per atom above another structure of this formula, one built by analogy with a form of BaAu₂SnS₄, in space group C222_1.", "In r²SCAN+rVV10, a gap as narrow as this crystal's is often half the real one, or less."]}, "run_times": {"this_property": ["Our DFT code, r²SCAN+rVV10 single point with Bader charges (16 atoms, 108 k-points): 24 s on 16 vCPUs (Intel Xeon)."]}}